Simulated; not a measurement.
{"formula": "Ca2Pt6Sb", "space_group": "C2/m", "property": "Mössbauer parameters", "of": {"nucleus": "121Sb"}, "method": {"name": "r²SCAN", "program": "dft", "known_error": "In our tests its isomer shifts missed 16 measured ones by 0.5 mm/s on average, and its quadrupole couplings missed 83 measured ones of various elements, three of them Sb's, by 10% in the median."}, "notes": ["The parameters are for atoms at rest. Velocities are for the γ ray of 37.13 keV. The coupling is eQVzz, for the ground level's tabulated quadrupole moment Q of −543 mb (Stone, IAEA, INDC(NDS)-0833, 2021).", "The isomer shift is against InSb, from the density at the nucleus by a straight line that is fitted to the measured shifts of 16 sites. In our tests that line put InSb itself at +0.47 mm/s, and not at zero. How well it ranks similar crystals hasn't been tested.", "Spin–orbit coupling is left out, which can move the gradients at and beside Pt and Sb. In our tests it moved some heavy elements' by next to nothing, and Bi's in Bi₂Se₃ by over half."], "structure": {"cell": {"a": 9.724, "b": 5.634, "c": 6.426, "beta": 103.63}, "sites": [["Ca", "4i", 0.3577, 0, 0.1469], ["Pt", "4i", 0.1172, 0, 0.6781], ["Pt", "8j", 0.1405, 0.2604, 0.3184], ["Sb", "2a", 0, 0, 0]], "relaxed_in": "r²SCAN", "starting_structure": "a calculated one from the Alexandria database"}, "values": {"sites": {"Sb": {"isomer_shift_mm_per_s": 2.99, "quadrupole_coupling_mm_per_s": 4.39, "Vzz_1e21_V_per_m2": -10.0, "asymmetry": 0.29, "Vzz_axis": "at 19° to its shortest bond (to Pt)"}}}, "ground_state": {"method": "r²SCAN", "program": "dft", "energy_above_hull_meV_per_atom": 46, "magnetic_order": "none"}, "notes_on_the_results": {"notes": ["By Löwdin's projections, Sb's valence shell holds 1.48 s and 3.33 p electrons, of which the p orbital along the axis of Vzz holds 1.15 electrons, and the two across it 1.09 each on average. These counts move charge from anions to cations, so they compare only between sites with like neighbours, and to about 0.03 electron. In our tests an imbalance of under 0.2 electron followed the gradient poorly. In a few test crystals an s electron was worth about −19 mm/s of shift, and a p electron +1."]}, "run_times": {"this_property": ["r²SCAN single point with electric field gradients, 2 runs (9 atoms): 20 s (1,200 k-points) and 37 s (2,475 k-points) on 16 vCPUs (AMD EPYC).", "r²SCAN single point (9 atoms, 540 k-points): 21 s on 16 vCPUs (AMD EPYC).", "Together these used 21 vCPU-minutes."]}}